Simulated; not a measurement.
{"conductor": "NiAl (CsCl type)", "grain_boundary": "asymmetric 35.4° boundary (1 -4 1)/(-11 -4 5) (Σ27)", "guest": "Al in place of Ni", "series": ["Al in place of Ni at the asymmetric 35.4° boundary (1 -4 1)/(-11 -4 5) (Σ27) of NiAl (CsCl type)", "1.92 guests per nm² at the asymmetric 35.4° boundary (1 -4 1)/(-11 -4 5) (Σ27) of NiAl (CsCl type)"], "method_of_the_energies": "Plane-wave PAW DFT in our DFT code, at 0 K, without vibrations or spin–orbit coupling. The periodic cell has 286 atoms, and two boundaries about 17 Å apart, which an inversion makes alike. r²SCAN relaxed its atoms (to 0.015 eV/Å, on a coarser mesh, and without the program's test for saddles) and its third vector. The energies are single points on a mesh of 20 k-points in the whole zone, in a single layer along the normal, with a Gaussian smearing of 0.15 eV extrapolated to none, and with the search for lower electronic states on. Those in PBEsol and RPBE are on r²SCAN's structures, scaled evenly to each method's own bulk volume. The plane waves fade out smoothly around 480 eV in r²SCAN, 450 eV in PBEsol and 450 eV in RPBE. The segregation energy is the mean cost of moving a guest to the boundary from the perfect crystal, so a negative one favours the boundary. In the perfect crystal the guest is the same antisite, which needn't be the way in which the crystal takes up that excess. That cell is fixed, and has 144 sites and 84 k-points. Any of the host's formula units that are gained or lost count at the bulk's energy. The clean boundary has the same cutoffs and k-points.", "method_of_the_resistance": "Landauer transmission at zero bias between two semi-infinite perfect crystals, from plane-wave PAW DFT in our DFT code, in r²SCAN, PBEsol and LAK (the meta-GGA of Lebeda, Aschebrock and Kümmel), all on one structure. The junction's potential comes from a slab of 412 atoms, with about 15 Å or more of each crystal, k-points that span 38 Å or more, a Gaussian smearing of 0.1 eV and no search for lower electronic states. Each crystal's potential comes from a bulk run of its own. The plane waves fade out smoothly around 480 eV in r²SCAN, 360 eV in PBEsol and 570 eV in LAK. The conductance per area, G, is averaged over the electrons' energies at 300 K, with the atoms at rest, and is summed over 62 inequivalent k-points in r²SCAN, on a fixed mesh of 12×10. With G₁ and G₂ the perfect crystals' ballistic conductances, the specific resistance is 1/G − (1/G₁ + 1/G₂)/2, a formula that takes the arriving electrons' directions to be randomised. 1 fΩ m² is 10⁻¹⁵ Ω m². The junction is one boundary of the periodic cell, cut midway to the next on each side, and not relaxed again. The program's second, refined self-consistent run was left out.", "structure_found_by": "The clean boundary is the lowest that r²SCAN relaxed after a search on learned potentials. Each of its repeats was given 2 guests. 4 independent searches, and one more from their best, made 15,357 trials on the learned NEP89 and PET-MAD-XS, many with annealing, that varied the guests' places and the host's atoms. The learned PET-MAD ranked the best, and another learned potential annealed the lowest again. r²SCAN relaxed 20 candidates, and this is the lowest that ended soundly, as the relaxation's mesh ranked them. No larger repeat was tried, and the search kept the boundary to a layer about 10 Å thick. The host could rebuild, so the added resistance includes any change of the host's own form, and the segregation energy any gain that the clean boundary's search had missed. A guest here is one more Al atom and one Ni atom fewer, on no fixed site.", "tests": "For three lone O and C atoms at such boundaries in Ru and Cu, finer meshes at the boundary changed the segregation energy by at most 0.025 eV (2.5%). A finer sum over k-points, with 15 Å of each crystal in place of 11, changed the added resistance by at most 3% of itself. Thicker grains weren't tested with a guest. Without one, grains about 1.7 times as thick changed the resistance by 7% in MoSi2, by 4% in Cu and by under 2% in seven other conductors. On 15 ordered grain boundaries in 11 conductors, 25 Å of each crystal in the slab changed the resistance by at most 0.5%. As a second code, SIESTA with TBtrans repeated 21 of our smaller general boundaries and faults in PBEsol, on the same structures and by the same formula. Of those, 9 had guests, and all were drawn at random. Our DFT code's whole resistance differed from SIESTA's by a median 0.9%, and by at most 19%.", "lab_check": "We found no usable measurement of what a known amount of an impurity adds to a boundary's resistance. On elemental metals' clean boundaries this method missed its lab check, as in earlier studies, since real polycrystals resisted up to several times as much. These energies haven't been compared with measurements.", "geometry": {"chosen": "At random, from the boundaries with unlike planes on the two sides that fit a small periodic cell, are turned by over 15° and lie over 10° from a symmetric one, leaving out those near Σ3 to Σ11. It stands for a general boundary, but isn't a draw from a real film's.", "lower grain": {"plane": "(1 -4 1)", "along_x": "[-1 -1 -3]"}, "upper grain": {"plane": "(-11 -4 5)", "along_x": "[-1 -1 -3]"}, "disorientation_deg": 35.4, "that_smallest_equivalent_rotation's_axis_from_the_boundary's_normal_deg": 18, "sigma": 27, "largest_strain_of_either_grain_in_the_plane_percent": 0.0, "r²SCAN_lattice_constants_A": [2.864, 2.864, 2.864]}, "doubts": ["The added resistance includes any change of the host's own form, which wasn't told apart from the guests' effect."], "guests_per_nm2": 1.92, "Al_atoms_beyond_the_formula's_per_nm2": 3.8, "segregation_energy_eV": {"r²SCAN": -1.64, "PBEsol": -1.66, "RPBE": -1.49}, "resistance": {"r²SCAN": {"specific_resistance_fOhm_m2": 0.678, "conductance_per_fOhm_m2": 0.6016, "perfect_crystal's_ballistic_conductance_per_fOhm_m2": {"lower grain": 1.0, "upper grain": 1.03}, "percent_of_channels_reflected": {"lower grain": 40.1, "upper grain": 41.5}, "percent_that_must_reflect_for_want_of_a_channel_at_the_same_wavevector_of_this_cell": {"lower grain": 4.0, "upper grain": 6.0}, "change_in_the_resistance_on_every_other_k_point_percent": -0.5}, "PBEsol": {"specific_resistance_fOhm_m2": 0.651, "conductance_per_fOhm_m2": 0.6128, "perfect_crystal's_ballistic_conductance_per_fOhm_m2": {"lower grain": 1.01, "upper grain": 1.03}, "percent_of_channels_reflected": {"lower grain": 39.1, "upper grain": 40.6}, "percent_that_must_reflect_for_want_of_a_channel_at_the_same_wavevector_of_this_cell": {"lower grain": 4.0, "upper grain": 6.0}, "change_in_the_resistance_on_every_other_k_point_percent": 0.0}, "LAK": {"specific_resistance_fOhm_m2": 0.714, "conductance_per_fOhm_m2": 0.5884, "perfect_crystal's_ballistic_conductance_per_fOhm_m2": {"lower grain": 1.0, "upper grain": 1.03}, "percent_of_channels_reflected": {"lower grain": 41.3, "upper grain": 42.8}, "percent_that_must_reflect_for_want_of_a_channel_at_the_same_wavevector_of_this_cell": {"lower grain": 3.0, "upper grain": 6.0}, "change_in_the_resistance_on_every_other_k_point_percent": -0.8}}, "its_range_across_methods_as_percent_of_their_mean": 9.3, "resistivity_that_one_such_boundary_across_a_line_every_10_nm_would_add_uOhm_cm": {"r²SCAN": 6.78, "PBEsol": 6.51, "LAK": 7.14}, "the_clean_boundary": {"r²SCAN_energy_J_m2": 1.37, "specific_resistance_fOhm_m2": {"r²SCAN": 0.696, "PBEsol": 0.668, "LAK": 0.742}}, "added_resistance": {"fOhm_m2": {"r²SCAN": -0.018, "PBEsol": -0.017, "LAK": -0.028}, "as_percent_of_the_clean": {"r²SCAN": -2.6, "PBEsol": -2.6, "LAK": -3.8}, "agreement": "Every method has the resistance fall.", "fOhm_m2_on_every_other_k_point": {"r²SCAN": -0.018, "PBEsol": -0.017, "LAK": -0.027}}, "the_boundary": {"about": "In r²SCAN, against the perfect crystal with as many atoms, so that the excess volume and the changes in pairs include the change of composition. An atom is disturbed if its dozen or so nearest neighbours lie, as a root mean square, over 0.25 Å from their places on either side, where one of the wrong element counts as missing. A guest's neighbours reach to 1.25 times its shortest bond to another element, allowing for the atoms' sizes.", "the_guest_in_the_bulk": {"sort": "in an atom's place", "neighbours_A": [["Al", 2.6], ["Al", 2.6], ["Al", 2.6], ["Al", 2.6], ["Al", 2.6], ["Al", 2.6], ["Al", 2.6], ["Al", 2.6], ["Ni", 2.8], ["Ni", 2.8], ["Ni", 2.8], ["Ni", 2.8], ["Ni", 2.8], ["Ni", 2.8]], "Voronoi_volume_A3": 12.7}, "host's_atoms_gained_by_each_repeat": 4, "with_the_guests": {"repeat's_area_A2": 104.4, "excess_volume_A3_per_A2": 0.49, "disturbed_atoms_per_nm2": 46.0, "thickness_of_their_layer_A": 7.1, "change_in_pairs_within_2.67_A_per_nm2": {"Al–Al": 4.8, "Al–Ni": -34.5, "Ni–Ni": 8.6}, "shortest_distances_A": {"Al–Al": {"here": 2.48, "in_the_bulk": 2.86}, "Al–Ni": {"here": 2.3, "in_the_bulk": 2.48}, "Ni–Ni": {"here": 2.4, "in_the_bulk": 2.86}}, "roomiest_hole's_distance_to_its_atoms_A": {"here": 2.15, "in_the_bulk": 1.6}}, "clean": {"repeat's_area_A2": 104.4, "excess_volume_A3_per_A2": 0.37, "disturbed_atoms_per_nm2": 46.9, "thickness_of_their_layer_A": 7.2, "change_in_pairs_within_2.67_A_per_nm2": {"Al–Al": 3.8, "Al–Ni": -33.5, "Ni–Ni": 11.5}, "shortest_distances_A": {"Al–Al": {"here": 2.53, "in_the_bulk": 2.86}, "Al–Ni": {"here": 2.3, "in_the_bulk": 2.48}, "Ni–Ni": {"here": 2.3, "in_the_bulk": 2.86}}, "roomiest_hole's_distance_to_its_atoms_A": {"here": 2.04, "in_the_bulk": 1.6}}}, "structure": {"repeat_in_the_plane_A": [[9.498, 0.0, 0.0], [-4.3173, 10.99, 0.0]], "lower_crystal": {"fills_the_heights_below_A": -0.338, "vectors_A": [[1.7269, 3.6633, 0.0], [-7.7711, 3.6633, 0.0], [-2.5904, -1.0176, 0.675]], "atoms_A": [["Ni", 4.749, 4.477, 0.675], ["Al", 2.59, 5.495, 0.0]]}, "atoms_between_A": [["Al", 4.339, 9.146, -0.041], ["Ni", -0.424, 9.132, -0.029], ["Al", 2.59, 5.495, 0.0], ["Ni", -2.159, 5.495, 0.0], ["Ni", 5.605, 1.858, 0.029], ["Al", 0.842, 1.844, 0.041], ["Al", 1.749, 8.129, 0.634], ["Ni", -3.007, 8.108, 0.646], ["Ni", 4.733, 4.496, 0.681], ["Al", 7.77, 0.826, 0.689], ["Ni", 3.018, 0.815, 0.697], ["Al", -0.016, 4.49, 0.699], ["Ni", 3.902, 7.108, 1.329], ["Al", 0.887, 10.783, 1.329], ["Al", -0.859, 7.103, 1.342], ["Ni", -3.869, 10.759, 1.359], ["Al", 6.884, 3.482, 1.389], ["Ni", 2.151, 3.485, 1.407], ["Ni", 3.069, 9.724, 1.976], ["Al", -1.698, 9.737, 1.993], ["Ni", 1.304, 6.113, 2.005], ["Al", 6.025, 6.09, 2.05], ["Al", 4.308, 2.466, 2.053], ["Ni", -0.453, 2.489, 2.067], ["Ni", 0.485, 8.711, 2.658], ["Al", 5.215, 8.698, 2.676], ["Al", 1.715, 1.433, 2.702], ["Al", 3.45, 5.116, 2.736], ["Ni", 6.474, 1.468, 2.743], ["Ni", -1.339, 5.093, 2.772], ["Ni", 3.926, 0.414, 3.334], ["Al", 8.645, 0.42, 3.337], ["Al", 2.614, 7.687, 3.363], ["Ni", -2.153, 7.662, 3.378], ["Al", 0.846, 4.136, 3.401], ["Ni", 5.559, 4.093, 3.448], ["Al", 1.794, 10.35, 3.95], ["Ni", -2.978, 10.302, 3.998], ["Al", 0.022, 6.68, 4.046], ["Ni", 2.989, 3.122, 4.087], ["Al", 7.724, 3.091, 4.138], ["Ni", 4.741, 6.69, 4.164], ["Al", -0.837, 9.307, 4.616], ["Ni", 3.924, 9.281, 4.628], ["Ni", 0.43, 2.193, 4.709], ["Ni", 2.158, 5.69, 4.801], ["Al", 5.173, 2.114, 4.817], ["Al", 6.885, 5.663, 4.842], ["Al", 2.584, 1.074, 5.274], ["Ni", 7.348, 1.043, 5.38], ["Ni", 1.337, 8.282, 5.383], ["Al", 6.082, 8.279, 5.484], ["Ni", -0.455, 4.659, 5.519], ["Al", 4.258, 4.644, 5.557], ["Ni", 4.794, -0.01, 5.82], ["Al", 0.061, 0.078, 5.828], ["Ni", -1.21, 7.276, 5.996], ["Al", 1.774, 3.657, 6.274], ["Al", 3.487, 7.335, 6.277], ["Ni", 6.461, 3.703, 6.373], ["Ni", -2.142, 10.084, 6.549], ["Al", 2.609, 9.914, 6.57], ["Ni", 5.525, 6.205, 6.79], ["Al", 0.847, 6.227, 6.828], ["Al", -0.823, 2.674, 6.89], ["Al", -0.022, 9.132, 7.214], ["Al", 6.219, 1.507, 7.5], ["Al", 3.655, 0.722, 7.715], ["Al", -1.625, 5.372, 7.741], ["Ni", 8.349, 0.461, 7.761], ["Ni", 3.03, 5.355, 7.805], ["Al", 5.413, 9.486, 7.9], ["Ni", -2.559, 7.715, 8.003], ["Ni", 1.882, 7.914, 8.052], ["Al", 4.471, 3.389, 8.12], ["Al", 1.08, 1.067, 8.52], ["Ni", 4.243, 7.7, 8.862], ["Ni", -1.79, 9.952, 8.997], ["Al", 2.871, 9.867, 9.103], ["Al", 5.472, 5.728, 9.143], ["Ni", 6.724, 3.576, 9.195], ["Al", -0.504, 7.768, 9.224], ["Ni", 0.71, 5.732, 9.246], ["Al", 1.93, 3.638, 9.268], ["Al", 8.002, 1.542, 9.764], ["Ni", 3.182, 1.584, 9.79], ["Al", 0.292, 10.442, 10.048], ["Ni", 5.034, 10.498, 10.058], ["Al", -3.196, 8.302, 10.217], ["Ni", -1.876, 6.103, 10.22], ["Al", 2.828, 6.262, 10.222], ["Ni", 1.535, 8.366, 10.424], ["Al", -0.617, 4.069, 10.431], ["Ni", 4.107, 4.086, 10.459], ["Al", 5.441, 2.017, 10.721], ["Ni", 0.719, 2.018, 10.849], ["Al", -2.315, 10.913, 11.146], ["Ni", 2.422, 10.881, 11.22], ["Al", 3.773, 8.741, 11.33], ["Ni", -1.03, 8.815, 11.379], ["Ni", 5.001, 6.604, 11.424], ["Al", 0.239, 6.64, 11.53], ["Al", 6.293, 4.532, 11.586], ["Ni", 1.539, 4.566, 11.596], ["Ni", 7.605, 2.476, 11.912], ["Al", 2.859, 2.521, 11.968], ["Ni", 4.175, 0.463, 12.231], ["Al", 8.916, 0.391, 12.264], ["Ni", -3.585, 9.267, 12.445], ["Al", 1.113, 9.29, 12.543], ["Al", -2.342, 7.111, 12.579], ["Ni", 2.403, 7.137, 12.626], ["Ni", -1.076, 4.994, 12.765], ["Al", 3.689, 5.036, 12.767], ["Ni", 5.029, 2.963, 13.039], ["Al", 0.255, 2.963, 13.063], ["Ni", 1.586, 0.894, 13.359], ["Al", 6.325, 0.879, 13.379], ["Al", -1.449, 9.768, 13.592], ["Ni", 3.307, 9.746, 13.596], ["Al", 4.583, 7.609, 13.725], ["Ni", -0.211, 7.624, 13.768], ["Ni", 5.848, 5.489, 13.892], ["Al", 1.089, 5.508, 13.93], ["Al", 7.165, 3.411, 14.182], ["Ni", 2.401, 3.436, 14.183], ["Al", 3.738, 1.358, 14.474], ["Ni", 8.493, 1.339, 14.491], ["Al", 5.471, 10.22, 14.694], ["Ni", 0.702, 10.246, 14.75], ["Ni", -2.757, 8.086, 14.861], ["Al", 1.976, 8.1, 14.894], ["Ni", 3.253, 5.982, 15.026], ["Al", -1.493, 5.969, 15.054], ["Al", 4.572, 3.892, 15.297], ["Ni", -0.18, 3.885, 15.318], ["Al", 1.146, 1.813, 15.594], ["Ni", 5.888, 1.804, 15.614], ["Ni", -1.867, 10.716, 15.833], ["Al", 2.873, 10.695, 15.842], ["Ni", 4.153, 8.58, 15.98], ["Al", -0.61, 8.58, 16.027], ["Al", 5.426, 6.45, 16.166], ["Ni", 0.657, 6.457, 16.194], ["Ni", 6.72, 4.35, 16.423], ["Al", 1.98, 4.37, 16.43]], "upper_crystal": {"fills_the_heights_above_A": 16.575, "vectors_A": [[-9.498, 0.0, 0.0], [4.3173, -10.99, 0.0], [-3.4538, -2.103, 0.225]], "atoms_A": [["Ni", 4.149, 4.846, 17.587], ["Al", 1.99, 4.371, 16.462]]}}, "run_times": ["search for the boundary's low forms, on the learned potentials NEP89, PET-MAD-XS and PET-MAD, 5 runs: 6,720 to 6,746 s each on 32 vCPUs (AMD EPYC, Intel Xeon).", "anneals by molecular dynamics, and relaxations with a learned potential, and not DFT, 3 runs (278 to 286 atoms): 335 to 477 s each on one shared H100.", "r²SCAN relaxation of a form of the boundary, in our DFT code, 20 runs (278 to 286 atoms): 11 to 23 s each on one H100.", "r²SCAN relaxation of the guest in the perfect crystal, in our DFT code (144 atoms): 10 s on one H100.", "r²SCAN single point of the perfect supercell, in our DFT code, 2 runs (144 atoms): 7 to 46 s each on one H200.", "r²SCAN single point of the guest in the perfect crystal, in our DFT code (144 atoms): 77 s on one H200.", "PBEsol relaxation of the bulk, in our DFT code (2 atoms): 6 s on 16 vCPUs (AMD EPYC).", "PBEsol single point of the guest in the perfect crystal, in our DFT code (144 atoms): 50 s on one H200.", "PBEsol single point of the perfect supercell, in our DFT code (144 atoms): 32 s on one H200.", "RPBE relaxation of the bulk, in our DFT code (2 atoms): 6 s on 16 vCPUs (AMD EPYC).", "RPBE single point of the guest in the perfect crystal, in our DFT code (144 atoms): 59 s on one H200.", "RPBE single point of the perfect supercell, in our DFT code (144 atoms): 28 s on one H100.", "r²SCAN single point of the bicrystal with its guests, in our DFT code (286 atoms): 79 s on one H100.", "r²SCAN single points of the grains' perfect crystals, in our DFT code (2 atoms): 16 s on one H200.", "PBEsol single point of the bicrystal with its guests, in our DFT code (286 atoms): 42 s on one H100.", "PBEsol single points of the grains' perfect crystals, in our DFT code (2 atoms): 19 s on one H200.", "RPBE single point of the bicrystal with its guests, in our DFT code (286 atoms): 43 s on one H100.", "RPBE single points of the grains' perfect crystals, in our DFT code (2 atoms): 12 s on one H200.", "r²SCAN single point of the bicrystal, in our DFT code (278 atoms): 67 s on one H200.", "PBEsol single point of the bicrystal, in our DFT code (278 atoms): 30 s on one H200.", "RPBE single point of the bicrystal, in our DFT code (278 atoms): 32 s on one H200.", "r²SCAN transmission in our DFT code, 2 runs (408 to 412 atoms): 243 to 245 s each on one H100.", "PBEsol transmission in our DFT code, 2 runs (408 to 412 atoms): 168 to 174 s each on one H100.", "LAK transmission in our DFT code, 2 runs (408 to 412 atoms): 323 to 332 s each on one H100."]}